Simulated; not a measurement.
{"formula": "Np2SnCl8", "space_group": "C2/m", "property": "magnetic ground state among collinear orders", "method": {"name": "r²SCAN+rVV10", "program": "dft", "known_error": "On compounds of Ce, Yb and the actinides in our tests, it told rightly whether a magnet has a net moment or is an antiferromagnet in 29 of 41, and gave moments to 30 of 43 that have no magnetic order."}, "notes": ["The moments are spins alone, and a site's is that within a sphere whose radius is about 0.4 of its atom's shortest bond.", "The values with spin–orbit coupling rest on a further run, with no atom moved and the spins started along c. All the others leave it out. A small change in an actinide's spin doesn't show that the coupling matters little.", "A partly filled 5f shell has several states in r²SCAN, and a calculation can end in one that is up to 0.1 eV per atom above the lowest, with another gap and another ranking of the magnetic orders.", "The moments on neptunium are the spins alone, without the orbital moment, which opposes the spin and is usually as large or larger. The real moments on neptunium, and their order, may be quite different, or they may vanish.", "r²SCAN puts the filled 5f levels of neptunium too high and the empty ones too low, so the real gap may be much wider than r²SCAN's, as it was by 1.5 to 2 eV in our tests of three dioxides.", "With spin–orbit coupling a gap in r²SCAN+rVV10 is usually too narrow, so it needn't be nearer the real one than the gap without."], "caution": "Some of these results are doubtful; see the notes after them.", "structure": {"cell": {"a": 20.125, "b": 4.078, "c": 7.14, "beta": 88.08}, "sites": [["Np", "4i", 0.3378, 0, 0.6662], ["Sn", "2a", 0, 0, 0], ["Cl", "4i", 0.1087, 0, 0.5522], ["Cl", "4i", 0.1429, 0, 0.05], ["Cl", "4i", 0.2661, 0, 0.3164], ["Cl", "4i", 0.4785, 0, 0.7391]], "relaxed_in": "r²SCAN+rVV10", "starting_structure": "a calculated one from the Alexandria database"}, "values": {"magnetic_order": "ferromagnetic", "kind_of_order_is_decided_in_this_method": false, "net_moment_μB_per_formula_unit": 8.0, "magnetisation_T": 0.32, "site_moments_μB": {"Np": 3.7}, "with_spin_orbit": {"sizes_of_spin_moments_μB": {"Np": 3.56}, "net_spin_moment_μB_per_formula_unit": 7.76}, "without_it_on_the_same_k_points": {"sizes_of_spin_moments_μB": {"Np": 3.7}, "net_spin_moment_μB_per_formula_unit": 8.0}, "list_of_orders": [{"order": "spins opposed in all of the Np–Np pairs at 4.08 Å, half at 4.78 Å, half at 6.18 Å and all at 6.87 Å", "energy_meV_per_magnetic_atom": -1.0}, {"order": "spins opposed in all of the Np–Np pairs at 4.08 Å, half at 4.78 Å, half at 6.18 Å and none at 6.87 Å", "energy_meV_per_magnetic_atom": -1.0}, {"order": "spins opposed in none of the Np–Np pairs at 4.08 Å, all at 4.78 Å, all at 6.18 Å and all at 6.87 Å", "energy_meV_per_magnetic_atom": -0.3}, {"order": "spins opposed in none of the Np–Np pairs at 4.08 Å, none at 4.78 Å, none at 6.18 Å and all at 6.87 Å", "energy_meV_per_magnetic_atom": -0.1}, {"order": "parallel spins", "energy_meV_per_magnetic_atom": 0}]}, "ground_state": {"method": "r²SCAN+rVV10", "program": "dft", "energy_above_hull_meV_per_atom": 67}, "notes_on_the_results": {"notes": ["By their coarse meshes of k-points, the list's energies can be several meV off.", "The magnetic order is undecided, since the lowest states are too close to rank with confidence. One of them has opposed spins and no net moment, and the values are for another.", "This is the lowest state found from 17 collinear starts. The list's distances and energies, per Np, are from rougher runs with fewer k-points, on the structure relaxed from parallel spins. With the full k-points, and relaxed only where that promised a gain, the best other state lies 0.2 meV per Np higher. The gap depends on the order: in r²SCAN+rVV10 and on the same k-points, another state, with opposed spins and no net moment, has a gap that is 0.16 eV wider. The list leaves out further states, from +0.1 up."]}}